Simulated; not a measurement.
{"material": "amorphous C₅₇H₂₅Si₁₈ at 2.700 g/cm³", "family": "covalent amorphous films", "design": {"base": "C", "second": "H", "second_percent": 25, "third": "Si", "third_percent": 18, "fourth": null, "fourth_percent": 0, "packing": 105}, "nominal_atomic_percent": {"C": 57.0, "H": 25.0, "Si": 18.0}, "method": "One cell of this glass, which learned potentials quenched from the melt and DFT then relaxed. One cell's values scatter about the glass's. Springs hindered gas molecules from forming while it was hot, and where there is Si they also hinder any O from bonding to C or H. The density is an input. So fast a quench leaves far more dangling bonds than a real film has, and the composition may really crystallise or unmix. VASP then calculated the cells in r²SCAN+rVV10 at one k-point, without spin. A learned potential proposes how the ions follow a strain or a field, and directions in which it slides are pinned. That can leave one cell's modulus a fifth too high. The moduli are Voigt's averages, an upper bound. Neighbours are counted within 0.4 Å of the sum of their covalent radii but not across four-membered rings, and their means are over the atoms other than hydrogen. The mean bond length averages each kind of bond's median, and leaves out bonds to hydrogen. The formation energy is from the elements' crystals and molecules, with no correction. The electrons' responses are plain r²SCAN's. The spectrum is of independent electrons on a finer mesh, with the empty bands raised by HSE06's shift. The index is at 633 nm, from ε∞ in a finite field, with that spectrum's dispersion.", "check_against_measurements": {"summary": "Against measurements on deposited films, at their measured densities, this method's mean error, and its root-mean-square error in a change, were: Young's modulus 15% high and 31% (9 cases, and 4 with no value); index 31% high and 76% (10 cases, and 7 with no value); dielectric constant κ 4% low and 23% (13 cases, and 1 with no value). Over amorphous materials of all sorts, they were 1% high and 2% for 50 bond lengths, and 1% high and 13% for 53 coordination numbers. The index did no better than predicting no change. No formation energy or thermal conductivity was compared.", "properties": {"Young's modulus": {"bar": "missed, with an error in a change of 31%, against a bar of 22% and 143% for predicting no change", "least_change_taken_as_resolved": "37%"}, "dielectric constant κ": {"bar": "missed, with an error in a change of 23%, against a bar of 15% and 40% for predicting no change", "least_change_taken_as_resolved": "27%"}, "mean bond length": {"bar": "missed, with an error in a change of 2.7% among films, against a bar of 2% and 22% for predicting no change", "least_change_taken_as_resolved": "4%"}, "mean coordination number": {"bar": "missed, with an error in a change of 13% (15% among films), against a bar of 10% and 69% for predicting no change", "least_change_taken_as_resolved": "17%"}}, "failed": {"refractive index": "an error in a change of 76%, against a bar of 3.5% and 18% for predicting no change"}}, "atoms_in_the_cell": {"C": 68, "H": 30, "Si": 21}, "density_g_per_cm3": 2.7, "youngs_modulus_gpa": 268.383, "mean_coordination": 3.775, "mean_bond_length_angstrom": 1.717, "formation_energy_ev_per_atom": 0.353, "pressure_gpa": 13.669, "bulk_modulus_gpa": 182.68, "shear_modulus_gpa": 106.913, "hse06_gap_between_levels_at_gamma_ev": 0.635, "failures": ["It gave no response to a field. Its ε∞ was very uneven or far too large, as a level in the gap can make it, and is left out."], "structure_from_the_learned_potential": {"cubic_cell_side_angstrom": 9.596, "positions_angstrom": {"C": [[0.368, 3.217, 3.792], [0.838, 1.218, 6.982], [1.414, 7.372, 4.127], [1.914, 1.097, 1.873], [9.004, 7.944, 2.851], [6.32, 7.512, 0.853], [6.257, 7.538, 4.672], [1.087, 8.854, 0.795], [4.462, 3.832, 8.595], [7.493, 1.537, 3.509], [7.235, 8.013, 9.484], [8.381, 7.743, 7.34], [1.709, 8.972, 9.096], [7.551, 2.81, 8.203], [0.284, 4.732, 6.702], [7.206, 0.592, 1.209], [6.653, 5.223, 0.181], [8.809, 7.024, 6.035], [1.235, 3.302, 8.458], [6.025, 8.219, 1.97], [8.304, 0.379, 8.51], [6.72, 0.076, 5.993], [0.095, 0.119, 6.561], [2.193, 4.961, 4.176], [0.518, 6.103, 6.123], [2.954, 1.264, 0.755], [5.58, 6.222, 0.75], [2.634, 7.888, 8.747], [3.83, 5.194, 8.851], [0.299, 4.188, 9.319], [1.254, 7.238, 6.869], [0.609, 0.536, 1.357], [0.838, 7.688, 2.833], [3.343, 6.255, 2.164], [6.868, 2.686, 4.326], [4.532, 6.458, 9.289], [5.102, 4.887, 3.162], [2.369, 5.232, 2.657], [7.727, 1.809, 1.994], [4.355, 1.916, 2.819], [3.458, 7.395, 0.124], [2.844, 7.276, 1.383], [2.61, 7.315, 7.415], [8.768, 9.136, 7.473], [1.547, 7.88, 1.661], [2.262, 1.336, 6.612], [1.625, 4.161, 7.201], [6.492, 9.013, 4.687], [6.369, 5.498, 6.935], [6.65, 9.377, 2.258], [5.903, 1.277, 6.455], [7.629, 7.198, 8.375], [0.762, 5.607, 9.51], [7.64, 9.401, 9.596], [3.083, 1.245, 7.908], [0.363, 2.093, 7.985], [2.75, 3.981, 1.9], [6.747, 0.224, 3.56], [6.67, 2.524, 6.877], [7.569, 2.822, 5.68], [4.277, 0.972, 1.581], [8.604, 1.81, 8.392], [7.216, 5.748, 8.333], [4.241, 3.438, 5.57], [4.804, 5.976, 2.157], [2.631, 0.545, 9.101], [1.755, 3.465, 4.318], [1.076, 5.954, 4.644]], "H": [[2.188, 3.935, 0.975], [2.309, 0.284, 2.491], [9.114, 5.715, 1.777], [7.925, 3.835, 5.798], [0.284, 3.485, 2.731], [0.047, 3.67, 0.653], [9.543, 6.328, 9.557], [0.152, 2.161, 3.879], [7.127, 2.683, 1.742], [5.062, 6.915, 8.452], [8.449, 1.289, 3.977], [0.178, 1.174, 0.601], [6.687, 8.9, 6.749], [9.531, 0.408, 2.184], [1.376, 5.544, 2.342], [8.441, 7.094, 3.255], [0.616, 7.396, 7.726], [8.46, 2.193, 5.744], [1.356, 5.781, 0.785], [0.192, 5.64, 4.073], [8.616, 8.141, 1.863], [1.37, 5.9, 8.675], [9.164, 3.763, 4.279], [3.044, 5.069, 9.581], [8.742, 8.77, 3.524], [8.728, 2.139, 1.78], [9.567, 4.131, 5.861], [7.75, 0.408, 5.947], [0.98, 9.123, 8.318], [4.17, 9.522, 1.87]], "Si": [[8.547, 4.425, 8.071], [2.468, 3.061, 5.946], [3.187, 0.451, 5.165], [4.809, 0.545, 7.741], [2.978, 5.518, 7.285], [5.059, 1.975, 4.701], [7.372, 6.14, 5.284], [6.861, 4.467, 3.627], [0.55, 8.289, 5.537], [2.996, 2.7, 9.019], [5.116, 7.423, 3.264], [5.161, 6.617, 6.02], [4.007, 5.051, 4.752], [2.558, 2.481, 2.935], [5.378, 3.861, 6.953], [3.158, 7.983, 4.247], [5.957, 3.422, 0.023], [3.915, 8.32, 6.588], [7.809, 5.088, 1.663], [5.611, 1.126, 0.291], [4.612, 3.551, 2.029]]}}, "structure_relaxed_by_dft": {"cubic_cell_side_angstrom": 9.596, "positions_angstrom": {"C": [[0.386, 3.153, 3.862], [0.878, 1.199, 6.981], [1.412, 7.411, 4.161], [1.924, 1.142, 1.881], [9.066, 7.996, 2.815], [6.317, 7.549, 0.856], [6.278, 7.565, 4.652], [1.09, 8.898, 0.839], [4.462, 3.869, 8.604], [7.52, 1.559, 3.502], [7.236, 8.046, 9.485], [8.391, 7.76, 7.349], [1.687, 9.022, 9.118], [7.574, 2.843, 8.202], [0.318, 4.743, 6.692], [7.22, 0.631, 1.197], [6.679, 5.231, 0.186], [8.815, 7.034, 6.043], [1.267, 3.322, 8.432], [5.976, 8.268, 1.948], [8.304, 0.418, 8.48], [6.745, 0.089, 5.97], [0.103, 0.135, 6.531], [2.182, 4.986, 4.178], [0.525, 6.117, 6.125], [2.966, 1.289, 0.754], [5.603, 6.24, 0.767], [2.645, 7.943, 8.764], [3.832, 5.231, 8.904], [0.326, 4.161, 9.303], [1.266, 7.264, 6.883], [0.609, 0.61, 1.401], [0.785, 7.758, 2.868], [3.326, 6.258, 2.133], [6.881, 2.7, 4.338], [4.55, 6.489, 9.311], [5.065, 4.865, 3.15], [2.347, 5.245, 2.653], [7.703, 1.868, 1.989], [4.381, 1.931, 2.806], [3.474, 7.458, 0.131], [2.821, 7.296, 1.384], [2.634, 7.387, 7.428], [8.767, 9.163, 7.459], [1.531, 7.906, 1.644], [2.305, 1.341, 6.6], [1.663, 4.201, 7.204], [6.522, 9.034, 4.676], [6.398, 5.508, 6.921], [6.652, 9.414, 2.24], [5.926, 1.304, 6.452], [7.644, 7.217, 8.39], [0.734, 5.583, 9.573], [7.631, 9.441, 9.578], [3.116, 1.241, 7.899], [0.408, 2.092, 7.972], [2.756, 3.991, 1.897], [6.771, 0.248, 3.542], [6.68, 2.543, 6.889], [7.577, 2.838, 5.694], [4.271, 0.964, 1.585], [8.635, 1.841, 8.36], [7.234, 5.769, 8.363], [4.264, 3.447, 5.558], [4.795, 5.989, 2.157], [2.618, 0.573, 9.094], [1.776, 3.48, 4.336], [1.079, 5.985, 4.645]], "H": [[2.137, 3.88, 1.012], [2.313, 0.33, 2.506], [9.155, 4.637, 1.831], [7.948, 3.849, 5.811], [0.313, 3.196, 2.77], [0.063, 3.582, 0.585], [9.515, 6.205, 0.356], [0.165, 2.14, 4.179], [7.028, 2.709, 1.782], [5.069, 6.94, 8.462], [8.487, 1.31, 3.939], [0.178, 1.237, 0.633], [6.727, 8.9, 6.714], [9.526, 0.494, 2.228], [1.351, 5.539, 2.319], [7.984, 6.578, 2.153], [0.621, 7.421, 7.735], [8.458, 2.196, 5.757], [1.558, 5.72, 0.646], [0.189, 5.696, 4.062], [8.617, 8.232, 1.866], [1.029, 6.044, 8.641], [9.194, 3.813, 4.215], [3.085, 5.102, 0.079], [8.429, 7.994, 3.686], [8.685, 2.242, 1.746], [0.018, 4.121, 5.862], [7.77, 0.461, 5.902], [0.933, 9.104, 8.353], [4.118, 9.524, 1.895]], "Si": [[8.564, 4.454, 8.058], [2.504, 3.089, 5.961], [3.217, 0.514, 5.138], [4.862, 0.561, 7.765], [3.029, 5.574, 7.319], [5.085, 1.985, 4.695], [7.353, 6.149, 5.311], [6.813, 4.464, 3.651], [0.552, 8.289, 5.549], [3.026, 2.723, 9.0], [5.108, 7.433, 3.283], [5.101, 6.599, 6.008], [4.019, 5.039, 4.707], [2.586, 2.497, 2.961], [5.375, 3.89, 6.948], [3.142, 8.075, 4.262], [5.979, 3.454, 0.019], [3.953, 8.371, 6.582], [7.816, 5.191, 1.745], [5.594, 1.15, 0.3], [4.621, 3.557, 1.979]]}}, "run_times": ["melt and quenches on learned NEPs in LAMMPS, and an anneal on PET-MAD-S 1.6, 6 runs (118 to 121 atoms): 6,045 to 7,717 s each on 4 vCPUs (AMD EPYC).", "r²SCAN+rVV10 relaxation in VASP, 6 runs (118 to 121 atoms): 405 to 2,066 s each on 16 vCPUs (AMD EPYC, Intel Xeon).", "r²SCAN response to a field in VASP, 3 runs (119 to 121 atoms): 553 to 1,237 s each on 16 vCPUs (AMD EPYC, Intel Xeon).", "r²SCAN+rVV10 force constants in VASP, 3 runs (119 to 121 atoms): 579 to 764 s each on 16 vCPUs (AMD EPYC).", "r²SCAN+rVV10 elastic constants in VASP, 6 runs (118 to 121 atoms): 605 to 1,019 s each on 16 vCPUs (AMD EPYC, Intel Xeon).", "HSE06 levels in VASP, 4 runs (119 to 121 atoms): 59 to 83 s each on 16 vCPUs (AMD EPYC).", "r²SCAN optical spectrum in VASP, 4 runs (119 to 121 atoms): 177 to 367 s each on 16 vCPUs (AMD EPYC, Intel Xeon).", "r²SCAN response to a field in VASP, with no result: 57 s on 16 vCPUs (AMD EPYC)."]}